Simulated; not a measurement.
{"formula": "C7H18N2", "space_group": "Cmc2_1", "property": "Bader charges", "method": {"name": "r²SCAN+rVV10, with Bader's analysis of the density", "program": "our DFT code", "known_error": "In our tests on over 100 crystals, our DFT code's and VASP's mean charges of an element differed by 0.01 e in the median, and by about 0.3 e at most, in perchlorates, where our DFT code's match a calculation with all the electrons."}, "notes": ["Sites are numbered by element in the order of the structure's list, and are given only where an element's atoms differ by 0.05 e or more.", "A Bader charge is not an oxidation state: in a salt it's usually smaller, and in an alloy it also counts how the atoms share the space.", "Our own script averages the atoms' charges, and gives any maximum of the density on a bond between two like atoms of a non-metal or metalloid to those atoms.", "The remaining notes are on the crystal's structure and ground state.", "In a crystal of molecules, the gap in r²SCAN+rVV10 was typically 35 to 45% narrower than by G₀W₀ in our tests."], "structure": {"cell": {"a": 22.661, "b": 6.306, "c": 5.414}, "sites": [["C", "4a", 0, 0.2123, 0], ["C", "8b", 0.056, 0.2938, 0.1229], ["C", "8b", 0.1125, 0.205, 0.012], ["C", "8b", 0.1675, 0.2808, 0.148], ["H", "4a", 0, 0.0384, 0.0046], ["H", "4a", 0, 0.2567, 0.8039], ["H", "8b", 0.0545, 0.2531, 0.3201], ["H", "8b", 0.0569, 0.4676, 0.1144], ["H", "8b", 0.111, 0.0313, 0.0178], ["H", "8b", 0.1158, 0.2491, 0.8163], ["H", "8b", 0.1624, 0.2471, 0.3457], ["H", "8b", 0.171, 0.4537, 0.1325], ["H", "8b", 0.2315, 0.2263, 0.8848], ["H", "8b", 0.2224, 0.0285, 0.0792], ["N", "8b", 0.2234, 0.1895, 0.0661]], "relaxed_in": "r²SCAN+rVV10", "starting_structure": "a measured one from the Crystallography Open Database"}, "values": {"mean_charges_e": {"C": 0.13, "H": 0.08, "N": -1.16}, "charges_of_unlike_sites_e": {"C1": 0.03, "C2": 0.03, "C3": 0.02, "C4": 0.38, "H1": -0.01, "H2": -0.02, "H3": -0.02, "H4": -0.01, "H5": -0.01, "H6": -0.02, "H7": -0.01, "H8": 0.01, "H9": 0.42, "H10": 0.38}, "mean_basin_volumes_Å3": {"C": 7.9, "H": 6.0, "N": 14.8}}, "ground_state": {"method": "r²SCAN+rVV10", "program": "our DFT code", "energy_above_hull_meV_per_atom": 59, "magnetic_order": "none"}, "notes_on_the_results": {"notes": ["The remaining notes are on the crystal's structure and ground state.", "Its volume ends 10% smaller and its cell's c ends 7% shorter than in the measured structure from which it began. The calculation leaves out thermal and zero-point expansion."]}, "run_times": {"this_property": ["Our DFT code, r²SCAN+rVV10 single point with Bader charges (54 atoms, 96 k-points): 17 s on 16 vCPUs (AMD EPYC)."]}}